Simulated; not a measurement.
{"formula": "ZrS2", "space_group": "Fd-3m", "property": "band gap", "method": {"name": "HSE06, without phonons or spin–orbit coupling, but for the values that name the coupling", "program": "dft", "known_error": "In our tests on 150 semiconductors to which it gave 1 to 4 eV, HSE06 missed the measured gap by 0.3 eV on average, and was up to about 1 eV too narrow in ionic ones."}, "structure": {"origin_choice": 2, "cell": {"a": 10.471}, "sites": [["Zr", "16c", 0, 0, 0], ["S", "32e", 0.2455, 0.2455, 0.2455]], "relaxed_in": "r²SCAN", "starting_structure": "a calculated one from the Alexandria database"}, "values": {"band_gap_eV": 1.25, "gap_type": "direct", "valence_top_at": "Γ", "conduction_bottom_at": "Γ", "least_direct_gap_eV": 1.25, "band_gap_with_spin_orbit_eV": 1.22}, "measured": ["Measured on ZrS2 (P-3m1): band gap 1.68 eV (n-type).", "Measured on ZrS2 (P-3m1): band gap 1.78 eV (single crystal, optical absorption).", "Measured on ZrS2 (1T octahedral layered, P-3m1): band gap 1.68 eV."], "ground_state": {"method": "r²SCAN", "program": "dft", "energy_above_hull_meV_per_atom": 8, "band_gap_eV": 0.79, "magnetic_order": "none"}, "notes_on_the_results": {"notes": ["The gap with spin–orbit coupling is HSE06's, less the 0.03 eV that the coupling takes from the gap in r²SCAN on this structure.", "The remaining notes are on the crystal's structure and ground state.", "The crystal lies 8 meV per atom above another structure of this formula, one from the Materials Project in space group P-3m1."]}, "run_times": {"this_property": ["HSE06 single point (12 atoms, 4×4×4 k-mesh): 13 s on 16 vCPUs (AMD EPYC).", "r²SCAN+SOC single point with band energies (12 atoms, 4×4×4 k-mesh, with a search for the band edges over many further k-points): 7 s on 16 vCPUs (AMD EPYC).", "Together these used 5.3 vCPU-minutes.", "Of these, the runs added for a study of the band edges with spin–orbit coupling (methods run: r²SCAN+SOC) used 1.9 vCPU-minutes.", "A calculation may also rest on runs that weren't added for it."]}}